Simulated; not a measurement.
{"formula": "TaO2", "space_group": "Pbca", "property": "surface energy and work function", "of": {"face": "(3 0 2)", "termination": "Ta0.25O0.5 (out of TaO2), with Ta0.75O1.5 (out of TaO2) at 1.51 Å and TaO2 at 3.01 Å beneath it as cut"}, "method": {"name": "r²SCAN on a slab", "program": "dft", "known_error": "In our r²SCAN tests, work functions were 0.2 eV too low on average and up to 0.7 (37 faces of 16 crystals), and five elements' mean surface energies within 21% of measurement; compounds' are untested."}, "notes": ["The surface stress is rough: in our test on one face of a metal, it went from 0.8 to 1.9 N/m with the mesh and the thickness.", "The cut isn't flat, but goes round some atoms.", "The cut breaks 15.1 Ta–O (1.96 to 2.14 Å) and 1.1 Ta–Ta (2.75 Å) bonds per nm², for the two new faces together.", "The slab is bare and stoichiometric. A learned potential (PET-OMat) chose its cut and starting positions, from which r²SCAN relaxed it, with its middle held. A reconstruction may have been missed, and no other thickness was tried.", "The values leave out spin–orbit coupling."], "caution": "Some of these results are doubtful; see the notes after them.", "structure": {"cell": {"a": 5.293, "b": 9.224, "c": 5.696}, "sites": [["Ta", "8c", 0.0934, 0.1207, 0.111], ["O", "8c", 0.0707, 0.7417, 0.1083], ["O", "8c", 0.2543, 0.5027, 0.3606]], "relaxed_in": "r²SCAN", "starting_structure": "a guess, made by putting other elements into another crystal's structure, and relaxing or resizing it with learned potentials", "slab": {"atoms": 168, "thickness_A": 10.5, "surface_cell": {"a": 9.22, "b": 20.1, "gamma": 90.0}}}, "values": {"surface_energy_J_per_m2": 1.8, "work_function_eV": 3.8, "tensile_surface_stress_averaged_over_directions_N_per_m": -0.8, "outer_atoms_move_out_from_slab_middle_A": {"Ta": {"least": -0.65, "greatest": -0.23}, "O": {"least": -0.46, "greatest": -0.01}}}, "ground_state": {"method": "r²SCAN", "program": "dft", "energy_above_hull_meV_per_atom": 50, "magnetic_order": "none"}, "notes_on_the_results": {"notes": ["Relaxing moves O atoms by up to 1.2 Å, so the values are of a face that has rearranged, and may no longer end as it was cut.", "Another cut of this face gives 1.7 J/m².", "The remaining notes are on the crystal's structure and ground state.", "Another structure of this formula, in space group I4_1/a, lies 11 meV per atom below the crystal.", "The ground state's bands, in r²SCAN, touch or overlap only slightly, and that functional can close a real gap.", "Spin–orbit coupling takes the ground state's density of states at the Fermi level from 0.05 to 0.01 per eV per atom."]}, "run_times": {"this_property": ["The learned potential PET-OMat, first guess at the structure, which DFT may not use (24 atoms): 8 s on 4 vCPUs (AMD EPYC).", "The learned potential PET-OMat, screening and relaxations of candidate slabs, 4 runs: from 13 s (at most 112 atoms) to 7.1 min (at most 112 atoms, 12 faces) on 16 vCPUs, summing to 13 min.", "r²SCAN relaxation in a fixed cell, 5 runs (cell with vacuum): from 1.8 min (72 atoms, 20 k-points, 12 steps) to 14 min (168 atoms, 8 k-points, 16 steps) on 16 vCPUs (AMD EPYC), summing to 34 min.", "r²SCAN single point, 9 runs: from 28 s (24 atoms, 880 k-points) to 5.7 min (168 atoms, 18 k-points, cell with vacuum) on 16 vCPUs (AMD EPYC), summing to 21 min.", "Together these used 18 vCPU-hours.", "These runs were for 5 cuts of its faces together."]}}